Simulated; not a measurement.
{"material": "amorphous Sr₀.₉Tb₀.₁O₁.₀₅ on GaN", "family": "amorphous insulators on GaN and silicon carbide", "design": {"channel": "GaN", "host": "Sr", "guest": "Tb", "share": 0.1, "nitrogen": 0}, "what": "one cell of amorphous Sr₀.₉Tb₀.₁O₁.₀₅", "formula": "Sr41Tb4O47", "method": "Quenched from the melt with the learned potential PET-MAD, which also gave the vibrations, and relaxed with its cell in r²SCAN (our DFT code). The gap with vibrations is from one snapshot, so its difference from the gap at rest is noisy. A gap is at Γ. It passes over one filled level for every 20 anions, and up to as many empty ones that are spread over fewer than ten atoms. The optical permittivity is from r²SCAN in VASP.", "check_against_measurements": {"summary": "Barriers for holes were compared with 18 photoemission values from three groups, mostly of simple oxides on GaN. A change of insulator within one group's values was 0.63 eV off, against 1.03 eV for predicting no change, but among the metal oxides alone it was hardly better than predicting no change. Barriers for electrons failed the same check (1.6 eV off, no better than no change), and oxynitrides, the interface's own dipole and the other properties are unchecked.", "properties": {"barrier for holes": {"bar": "missed, with an error in a change of 0.63 eV, where 0.5 was allowed and predicting no change gives 1.03", "least_change_taken_as_resolved": "0.65 eV"}}, "failed": {"barrier for electrons": "an error in a change of 1.63 eV, against a bar of 0.50 and 1.60 for predicting no change"}}, "known_limit": "Against 12 measured cases on GaN and SiC, ten of this method's conduction edges were within about 0.8 eV, as often high as low. MgO's was about 3 eV too low, and that of an oxide of Al and Ti 1.5 eV too high. So a change in the barrier for electrons between insulators was no better than predicting none. Where our DFT code holds a lanthanide's 4f shell in the core, it uses pslibrary's PAW files with an added f projector. That projector was set by agreement with VASP, so a repeat in VASP isn't wholly independent.", "caveats": ["The learned potential treated Tb as Y. DFT has Tb with its 4f shell in the core, so the edges leave out any 4f levels.", "By our own rule, a cell is partly crystallised if its cations' strongest Bragg peak is over half a perfect crystal's. Glassy ones have 0.15 to 0.4 of it, and some lie between.", "The hybrid's gaps of these glasses can miss those of real films by about 2 eV either way. Silica's is 9.9 eV against a measured 8.9 (Afanas'ev and Stesmans, 2000), and MgO's barriers on GaN are 2.3 eV for holes and 0.1 for electrons, against a measured 1.2 and 2.8 (Supardan and colleagues, 2019)."], "quench_ps": 13.8, "partly_crystallised": false, "gap_ev": {"r2scan": 2.304, "hse06": 3.226, "dielectric_dependent_pbe0": 4.348, "dielectric_dependent_pbe0_with_vibrations": 4.172}, "cations": {"Sr": {"anions_around": 4.878, "median_bond_angstrom": 2.492}, "Tb": {"anions_around": 5.75, "median_bond_angstrom": 2.283}}, "largest_force_left_ev_angstrom": 0.054, "structure_from_learned_potential": {"lattice_angstrom": [[12.274, 0.0, 0.0], [0.0, 12.274, 0.0], [0.0, 0.0, 12.274]], "sites_fractional": [["Sr", 0.0018, 0.6078, 0.8198], ["Sr", 0.0075, 0.9681, 0.5806], ["Sr", 0.4641, 0.7377, 0.7046], ["O", 0.155, 0.5149, 0.2128], ["Sr", 0.568, 0.8244, 0.3232], ["Sr", 0.5909, 0.5519, 0.1979], ["O", 0.5889, 0.6952, 0.5565], ["O", 0.8932, 0.1039, 0.5229], ["Sr", 0.2702, 0.3435, 0.2383], ["Sr", 0.4387, 0.7604, 0.0241], ["Sr", 0.7134, 0.729, 0.8716], ["Sr", 0.8351, 0.6648, 0.3327], ["O", 0.9657, 0.7504, 0.2027], ["O", 0.9062, 0.7445, 0.9505], ["Sr", 0.7194, 0.8349, 0.5878], ["Sr", 0.2739, 0.062, 0.1459], ["O", 0.4333, 0.9602, 0.2637], ["Sr", 0.5252, 0.1187, 0.3402], ["O", 0.108, 0.9893, 0.9417], ["O", 0.9128, 0.5285, 0.446], ["O", 0.4852, 0.4258, 0.6933], ["Tb", 0.5307, 0.9898, 0.1044], ["Sr", 0.2815, 0.9263, 0.3876], ["Sr", 0.9496, 0.3832, 0.5697], ["O", 0.8049, 0.4811, 0.1887], ["Sr", 0.0009, 0.378, 0.1887], ["Sr", 0.7935, 0.8618, 0.1155], ["O", 0.8212, 0.6028, 0.73], ["O", 0.4384, 0.6795, 0.2666], ["Sr", 0.0012, 0.1044, 0.0638], ["O", 0.582, 0.433, 0.0271], ["Sr", 0.4669, 0.2696, 0.0455], ["Sr", 0.7547, 0.3832, 0.3641], ["O", 0.343, 0.8969, 0.6887], ["Sr", 0.0295, 0.8725, 0.3277], ["O", 0.6954, 0.7175, 0.216], ["O", 0.6151, 0.8714, 0.005], ["Sr", 0.4818, 0.0119, 0.608], ["O", 0.0671, 0.3289, 0.4176], ["O", 0.716, 0.191, 0.3268], ["O", 0.5905, 0.1212, 0.7231], ["O", 0.1765, 0.7537, 0.4268], ["Sr", 0.6695, 0.5167, 0.6346], ["Sr", 0.4353, 0.2397, 0.7347], ["Tb", 0.7621, 0.1254, 0.1574], ["O", 0.0208, 0.4873, 0.9893], ["O", 0.2421, 0.4975, 0.8452], ["Sr", 0.9109, 0.6136, 0.0902], ["Tb", 0.1957, 0.5274, 0.0255], ["Sr", 0.2025, 0.3034, 0.889], ["O", 0.4014, 0.2019, 0.214], ["Sr", 0.4394, 0.6013, 0.4501], ["Sr", 0.0171, 0.1541, 0.3521], ["O", 0.1258, 0.2145, 0.1812], ["O", 0.1404, 0.0406, 0.4571], ["O", 0.4223, 0.1702, 0.5144], ["O", 0.3045, 0.4277, 0.4704], ["O", 0.6673, 0.9762, 0.2237], ["O", 0.9124, 0.024, 0.2323], ["Sr", 0.453, 0.4928, 0.8864], ["Sr", 0.2873, 0.9998, 0.859], ["O", 0.3357, 0.631, 0.6206], ["O", 0.7519, 0.3545, 0.5644], ["Sr", 0.1226, 0.522, 0.4184], ["Sr", 0.2274, 0.2292, 0.5134], ["Sr", 0.7653, 0.3844, 0.022], ["Sr", 0.934, 0.9082, 0.8501], ["O", 0.7513, 0.8875, 0.7672], ["Sr", 0.6724, 0.0287, 0.88], ["O", 0.088, 0.538, 0.6319], ["O", 0.3503, 0.1854, 0.8996], ["O", 0.619, 0.9686, 0.4821], ["Sr", 0.9405, 0.6721, 0.5845], ["O", 0.8735, 0.2533, 0.1064], ["O", 0.3086, 0.3964, 0.0469], ["Sr", 0.4847, 0.355, 0.5017], ["O", 0.2378, 0.2966, 0.6932], ["O", 0.616, 0.138, 0.0516], ["O", 0.5216, 0.6678, 0.8727], ["Sr", 0.2472, 0.6991, 0.2422], ["O", 0.8799, 0.8289, 0.4667], ["Sr", 0.7859, 0.0033, 0.3846], ["O", 0.582, 0.4725, 0.3829], ["O", 0.0298, 0.8049, 0.7048], ["Sr", 0.1054, 0.8286, 0.0539], ["O", 0.2469, 0.6938, 0.0413], ["O", 0.3793, 0.9463, 0.0165], ["Sr", 0.2042, 0.7671, 0.6222], ["O", 0.8353, 0.0222, 0.9966], ["Tb", 0.2585, 0.4781, 0.6656], ["Sr", 0.7212, 0.1689, 0.5829], ["O", 0.1853, 0.9011, 0.2172]]}, "structure_after_r2scan": {"lattice_angstrom": [[11.944, 0.034, 0.25], [0.034, 12.627, -0.436], [0.25, -0.436, 12.306]], "sites_fractional": [["Sr", 0.0176, 0.5811, 0.8318], ["Sr", 0.0045, 0.9706, 0.5707], ["Sr", 0.4648, 0.7434, 0.7223], ["O", 0.1613, 0.5028, 0.2252], ["Sr", 0.5674, 0.8334, 0.2953], ["Sr", 0.5948, 0.5499, 0.1939], ["O", 0.6069, 0.6915, 0.5825], ["O", 0.8761, 0.0945, 0.5187], ["Sr", 0.276, 0.335, 0.2305], ["Sr", 0.4441, 0.7624, 0.0305], ["Sr", 0.7244, 0.7271, 0.8704], ["Sr", 0.8387, 0.6674, 0.3392], ["O", 0.9859, 0.7334, 0.2024], ["O", 0.9252, 0.7423, 0.9495], ["Sr", 0.7052, 0.856, 0.5841], ["Sr", 0.2677, 0.0479, 0.1464], ["O", 0.4294, 0.9614, 0.2448], ["Sr", 0.5187, 0.1192, 0.332], ["O", 0.1179, 0.9763, 0.9567], ["O", 0.906, 0.5457, 0.4592], ["O", 0.4656, 0.4268, 0.7055], ["Tb", 0.5291, 0.9991, 0.0906], ["Sr", 0.2832, 0.9277, 0.3831], ["Sr", 0.9234, 0.4189, 0.5896], ["O", 0.8036, 0.4812, 0.197], ["Sr", 0.9956, 0.3833, 0.1938], ["Sr", 0.801, 0.8713, 0.106], ["O", 0.8355, 0.5711, 0.744], ["O", 0.4424, 0.6845, 0.2743], ["Sr", 0.0094, 0.1027, 0.0699], ["O", 0.5872, 0.4292, 0.0211], ["Sr", 0.4713, 0.2639, 0.0286], ["Sr", 0.7522, 0.3908, 0.3672], ["O", 0.348, 0.8935, 0.683], ["Sr", 0.0272, 0.8742, 0.323], ["O", 0.7123, 0.7157, 0.1968], ["O", 0.6246, 0.872, 0.9975], ["Sr", 0.4673, 0.0165, 0.5966], ["O", 0.045, 0.3335, 0.4405], ["O", 0.7138, 0.1931, 0.3357], ["O", 0.5967, 0.1048, 0.7104], ["O", 0.1771, 0.7734, 0.4296], ["Sr", 0.6524, 0.5246, 0.6702], ["Sr", 0.4367, 0.2409, 0.7247], ["Tb", 0.7614, 0.1293, 0.1525], ["O", 0.007, 0.4756, 0.0063], ["O", 0.2202, 0.497, 0.8526], ["Sr", 0.8853, 0.6217, 0.0904], ["Tb", 0.188, 0.5193, 0.0404], ["Sr", 0.1986, 0.3035, 0.8839], ["O", 0.4074, 0.1876, 0.1922], ["Sr", 0.4591, 0.617, 0.4551], ["Sr", 0.0039, 0.1613, 0.3605], ["O", 0.1255, 0.2138, 0.1938], ["O", 0.1394, 0.0516, 0.4478], ["O", 0.4312, 0.1819, 0.5137], ["O", 0.2981, 0.4209, 0.4805], ["O", 0.6647, 0.9863, 0.2113], ["O", 0.9136, 0.0207, 0.2274], ["Sr", 0.4446, 0.4958, 0.9011], ["Sr", 0.29, 0.9986, 0.8549], ["O", 0.3489, 0.6287, 0.6265], ["O", 0.7235, 0.3692, 0.5661], ["Sr", 0.1185, 0.5105, 0.4315], ["Sr", 0.22, 0.239, 0.5122], ["Sr", 0.78, 0.3804, 0.0211], ["Sr", 0.9523, 0.9021, 0.8542], ["O", 0.7689, 0.8695, 0.7628], ["Sr", 0.6855, 0.0233, 0.8681], ["O", 0.0933, 0.5561, 0.6387], ["O", 0.3493, 0.1823, 0.8844], ["O", 0.595, 0.9544, 0.4593], ["Sr", 0.9245, 0.6889, 0.6082], ["O", 0.8775, 0.2531, 0.1085], ["O", 0.3075, 0.3906, 0.0396], ["Sr", 0.4876, 0.3658, 0.5012], ["O", 0.2371, 0.3003, 0.6938], ["O", 0.6237, 0.1389, 0.0385], ["O", 0.5323, 0.6584, 0.8737], ["Sr", 0.2417, 0.6906, 0.2525], ["O", 0.8694, 0.8317, 0.4629], ["Sr", 0.7768, 0.0009, 0.3763], ["O", 0.5742, 0.4755, 0.3721], ["O", 0.0348, 0.831, 0.6886], ["Sr", 0.1171, 0.8125, 0.0526], ["O", 0.2609, 0.6754, 0.049], ["O", 0.3813, 0.9384, 0.0021], ["Sr", 0.2067, 0.7604, 0.6176], ["O", 0.8416, 0.0242, 0.9943], ["Tb", 0.267, 0.4801, 0.6706], ["Sr", 0.7084, 0.1833, 0.5663], ["O", 0.1916, 0.8882, 0.216]]}, "run_times": ["r²SCAN and HSE06 on the channel's crystal in our DFT code (4 atoms): 11 s on 16 vCPUs (Intel Xeon).", "melt, quench and vibrations of the glass with PET-MAD, 6 runs (92 atoms): 839 to 1,090 s each on 4 vCPUs (AMD EPYC, Intel Xeon).", "r²SCAN relaxation of the glass in our DFT code, 6 runs (92 atoms): 147 to 1,183 s each on 16 vCPUs (AMD EPYC, Intel Xeon).", "levels of the glass in our DFT code, once with HSE06 and twice with dielectric-dependent PBE0, 6 runs (92 atoms): 291 to 490 s each on 16 vCPUs (AMD EPYC, Intel Xeon).", "melt and quench of the insulator on the channel with PET-MAD, 10 runs (292 atoms): 576 to 1,419 s each on 16 vCPUs (AMD EPYC, Intel Xeon).", "r²SCAN relaxation of the stack in our DFT code, 10 runs (382 atoms): 804 to 1,933 s each on 16 vCPUs (AMD EPYC, Intel Xeon)."]}